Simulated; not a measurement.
{"formula": "PbAs2O4", "space_group": "P2_1/c", "property": "phonon spectrum", "method": {"name": "harmonic phonons by finite displacements in r²SCAN", "program": "The DFT code for the forces and phonopy 4.13 for the interpolation, with our own scripts for the force constants and sums", "known_error": "In our tests of r²SCAN on insulators without moments, the highest optical frequency at Γ, without any longitudinal shift, was typically 1.3% from the measured one (91 crystals) and the entropy at 298 K 1.2% (62), with nine in ten within about 6 and 4%, but one soft polar mode was 30% too low."}, "notes": ["The force constants are from frozen waves at 8 distinct wavevectors, on a superlattice that is at least 12 Å across.", "The LO–TO splitting is from Born charges and ε∞ found by perturbation theory with r²SCAN.", "The sums over the modes are given whether or not the crystal survives to each temperature, and leave out anharmonicity and thermal expansion.", "An instability between the calculated wavevectors could be missed, as could a weak one to a uniform strain.", "The Debye temperature is that of a Debye spectrum with the same mean frequency, and can lie far from the usual one, which rests on the sound waves.", "Wavevectors q are in the reciprocal axes of the conventional cell.", "The vibrations are calculated without spin–orbit coupling, which can shift them with such heavy atoms.", "The remaining notes are on the crystal's structure and ground state.", "The gap in r²SCAN is typically 20 to 30% too narrow, by our tests.", "With spin–orbit coupling a gap in r²SCAN is usually too narrow, so it needn't be nearer the real one than the gap without."], "caution": "Some of these results are doubtful; see the notes after them.", "values": {"has_imaginary_modes": false, "highest_frequency_cm-1": 797, "optical_frequencies_at_gamma_cm-1": [28, 37, 42, 48, 60, 61, 67, 69, 70, 72, 78, 85, 87, 101, 106, 106, 107, 113, 115, 119, 120, 136, 137, 146, 147, 153, 160, 166, 167, 171, 182, 184, 186, 197, 204, 219, 236, 244, 249, 256, 257, 274, 281, 283, 290, 307, 316, 320, 323, 362, 374, 387, 392, 395, 401, 428, 432, 491, 497, 505, 509, 543, 545, 546, 551, 569, 575, 601, 604, 610, 623, 630, 694, 742, 749, 753, 769, 769, 774, 782, 787], "frequencies_at_zone_boundary_cm-1": {"q = (0, 1/2, 0)": [17, 17, 22, 22, 41, 41, 49, 49, 61, 61, 69, 69, 78, 78, 87, 87, 101, 101, 105, 105, 114, 114, 127, 127, 136, 136, 146, 146, 155, 155, 168, 168, 176, 176, 185, 185, 201, 201, 232, 232, 246, 246, 259, 259, 277, 277, 287, 287, 315, 315, 322, 322, 370, 370, 391, 391, 396, 396, 435, 435, 494, 494, 507, 507, 544, 544, 550, 550, 572, 572, 607, 607, 627, 627, 706, 706, 746, 746, 769, 769, 773, 773, 784, 784], "q = (1/2, 0, 0)": [26, 32, 32, 37, 43, 44, 47, 59, 59, 63, 68, 73, 77, 80, 81, 90, 91, 100, 104, 105, 106, 112, 118, 123, 136, 137, 140, 153, 158, 159, 162, 167, 168, 181, 183, 184, 199, 204, 233, 237, 247, 254, 260, 263, 285, 287, 291, 292, 298, 309, 329, 332, 361, 374, 376, 384, 392, 406, 420, 432, 505, 506, 507, 517, 531, 536, 551, 564, 565, 566, 604, 607, 613, 618, 699, 721, 742, 746, 750, 762, 773, 783, 784, 788], "q = (1/2, 1/2, 0)": [28, 28, 34, 34, 44, 44, 53, 53, 62, 62, 70, 70, 79, 79, 85, 85, 97, 97, 106, 106, 112, 112, 115, 115, 136, 136, 146, 146, 160, 160, 166, 166, 173, 173, 184, 184, 199, 199, 235, 235, 250, 250, 262, 262, 285, 285, 293, 293, 302, 302, 332, 332, 365, 365, 382, 382, 396, 396, 428, 428, 505, 505, 512, 512, 533, 533, 557, 557, 566, 566, 606, 606, 614, 614, 713, 713, 743, 743, 756, 756, 773, 773, 790, 790], "q = (0, 0, 1/2)": [29, 29, 35, 35, 43, 43, 54, 54, 61, 61, 70, 70, 72, 72, 86, 86, 101, 101, 106, 106, 122, 122, 126, 126, 139, 139, 149, 149, 151, 151, 166, 166, 176, 176, 184, 184, 200, 200, 241, 241, 248, 248, 254, 254, 284, 284, 286, 286, 305, 305, 326, 326, 377, 377, 390, 390, 400, 400, 419, 419, 494, 494, 512, 512, 540, 540, 564, 564, 571, 571, 609, 609, 623, 623, 646, 646, 738, 738, 765, 765, 777, 777, 789, 789], "q = (0, 1/2, 1/2)": [29, 29, 40, 40, 42, 42, 51, 51, 61, 61, 67, 67, 76, 76, 82, 82, 101, 101, 109, 109, 121, 121, 127, 127, 141, 141, 146, 146, 154, 154, 166, 166, 176, 176, 181, 181, 200, 200, 242, 242, 249, 249, 253, 253, 283, 283, 287, 287, 305, 305, 326, 326, 380, 380, 382, 382, 403, 403, 419, 419, 494, 494, 513, 513, 541, 541, 560, 560, 570, 570, 607, 607, 631, 631, 645, 645, 741, 741, 760, 760, 780, 780, 788, 788], "q = (1/2, 0, 1/2)": [31, 31, 40, 40, 44, 44, 54, 54, 61, 61, 70, 70, 74, 74, 78, 78, 93, 93, 106, 106, 108, 108, 119, 119, 131, 131, 151, 151, 158, 158, 166, 166, 177, 177, 185, 185, 201, 201, 231, 231, 249, 249, 261, 261, 280, 280, 287, 287, 305, 305, 328, 328, 377, 377, 400, 400, 406, 406, 417, 417, 505, 505, 514, 514, 533, 533, 556, 556, 569, 569, 606, 606, 637, 637, 656, 656, 731, 731, 759, 759, 780, 780, 793, 793], "q = (1/2, 1/2, 1/2)": [33, 33, 41, 41, 44, 44, 52, 52, 61, 61, 67, 67, 75, 75, 79, 79, 93, 93, 105, 105, 112, 112, 116, 116, 133, 133, 152, 152, 160, 160, 161, 161, 179, 179, 185, 185, 201, 201, 231, 231, 249, 249, 261, 261, 281, 281, 285, 285, 305, 305, 329, 329, 378, 378, 393, 393, 413, 413, 415, 415, 507, 507, 511, 511, 533, 533, 555, 555, 569, 569, 606, 606, 645, 645, 649, 649, 735, 735, 755, 755, 780, 780, 794, 794]}, "dispersion_cm-1": {"(ζ, 0, 0)": {"ζ = 0": [0, 0, 0, 28, 37, 42, 48, 61, 61, 67, 69, 71, 72, 78, 85, 87, 101, 106, 106, 113, 115, 118, 119, 120, 136, 137, 146, 153, 156, 160, 166, 167, 171, 182, 184, 188, 197, 204, 219, 242, 249, 249, 256, 257, 274, 281, 283, 290, 307, 317, 320, 323, 366, 374, 387, 392, 395, 401, 428, 432, 497, 501, 505, 509, 543, 545, 549, 551, 569, 575, 601, 610, 623, 630, 693, 723, 742, 749, 753, 769, 769, 782, 782, 787], "ζ = 1/4*": [15, 20, 28, 31, 38, 42, 47, 59, 61, 67, 68, 70, 72, 81, 84, 89, 96, 100, 106, 110, 110, 114, 122, 123, 134, 137, 145, 148, 159, 159, 165, 169, 173, 176, 183, 185, 201, 202, 225, 239, 249, 251, 259, 263, 278, 282, 283, 293, 303, 314, 325, 327, 363, 375, 381, 390, 391, 405, 424, 432, 500, 503, 506, 513, 536, 539, 550, 559, 567, 572, 604, 607, 617, 625, 695, 722, 741, 750, 751, 762, 773, 782, 785, 786], "ζ = 1/2": [26, 32, 32, 37, 43, 44, 47, 59, 59, 63, 68, 73, 77, 80, 81, 90, 91, 100, 104, 105, 106, 112, 118, 123, 136, 137, 140, 153, 158, 159, 162, 167, 168, 181, 183, 184, 199, 204, 233, 237, 247, 254, 260, 263, 285, 287, 291, 292, 298, 309, 329, 332, 361, 374, 376, 384, 392, 406, 420, 432, 505, 506, 507, 517, 531, 536, 551, 564, 565, 566, 604, 607, 613, 618, 699, 721, 742, 746, 750, 762, 773, 783, 784, 788]}, "(0, ζ, 0)": {"ζ = 0": [0, 0, 0, 28, 37, 42, 48, 60, 61, 67, 69, 70, 72, 78, 85, 87, 101, 106, 107, 107, 113, 115, 120, 126, 136, 137, 147, 147, 153, 160, 166, 167, 171, 182, 185, 186, 197, 204, 228, 236, 244, 253, 256, 257, 274, 281, 285, 290, 315, 316, 320, 323, 362, 379, 387, 392, 395, 401, 428, 438, 491, 497, 505, 509, 543, 545, 546, 553, 569, 575, 604, 610, 622, 630, 694, 718, 742, 753, 764, 769, 771, 774, 782, 787], "ζ = 1/4*": [9, 11, 17, 27, 32, 46, 48, 55, 61, 64, 69, 69, 75, 79, 87, 87, 101, 104, 106, 107, 113, 115, 123, 127, 136, 136, 146, 147, 152, 158, 167, 168, 172, 180, 185, 186, 198, 203, 229, 236, 244, 250, 257, 259, 275, 280, 285, 289, 315, 315, 321, 323, 364, 376, 388, 393, 394, 399, 431, 437, 492, 496, 506, 508, 543, 544, 547, 552, 570, 574, 605, 609, 624, 629, 698, 715, 743, 751, 767, 769, 771, 774, 782, 786], "ζ = 1/2": [17, 17, 22, 22, 41, 41, 49, 49, 61, 61, 69, 69, 78, 78, 87, 87, 101, 101, 105, 105, 114, 114, 127, 127, 136, 136, 146, 146, 155, 155, 168, 168, 176, 176, 185, 185, 201, 201, 232, 232, 246, 246, 259, 259, 277, 277, 287, 287, 315, 315, 322, 322, 370, 370, 391, 391, 396, 396, 435, 435, 494, 494, 507, 507, 544, 544, 550, 550, 572, 572, 607, 607, 627, 627, 706, 706, 746, 746, 769, 769, 773, 773, 784, 784]}, "(0, 0, ζ)": {"ζ = 0": [0, 0, 0, 28, 37, 42, 48, 61, 61, 67, 69, 72, 78, 84, 85, 87, 101, 106, 106, 113, 113, 115, 119, 120, 136, 137, 146, 148, 157, 160, 166, 167, 171, 182, 184, 193, 197, 204, 219, 239, 248, 249, 256, 257, 274, 283, 286, 290, 307, 318, 320, 323, 374, 387, 387, 392, 395, 401, 428, 432, 493, 497, 505, 509, 543, 545, 551, 567, 569, 575, 601, 610, 617, 623, 630, 699, 749, 753, 766, 769, 769, 775, 782, 787], "ζ = 1/4*": [16, 17, 28, 36, 36, 42, 48, 57, 58, 66, 67, 73, 76, 78, 87, 89, 100, 104, 105, 108, 118, 119, 121, 125, 136, 140, 146, 147, 156, 158, 165, 166, 174, 180, 184, 187, 197, 204, 226, 243, 246, 249, 256, 257, 278, 283, 286, 289, 306, 312, 323, 325, 372, 380, 388, 394, 394, 408, 419, 428, 494, 495, 507, 513, 540, 542, 558, 566, 569, 574, 603, 610, 620, 623, 633, 678, 739, 748, 766, 767, 774, 775, 786, 787], "ζ = 1/2": [29, 29, 35, 35, 43, 43, 54, 54, 61, 61, 70, 70, 72, 72, 86, 86, 101, 101, 106, 106, 122, 122, 126, 126, 139, 139, 149, 149, 151, 151, 166, 166, 176, 176, 184, 184, 200, 200, 241, 241, 248, 248, 254, 254, 284, 284, 286, 286, 305, 305, 326, 326, 377, 377, 390, 390, 400, 400, 419, 419, 494, 494, 512, 512, 540, 540, 564, 564, 571, 571, 609, 609, 623, 623, 646, 646, 738, 738, 765, 765, 777, 777, 789, 789]}}, "density_of_states": {"bin_width_cm-1": 40, "percent_of_modes": [5, 12, 10, 9, 8, 3, 6, 7, 2, 6, 4, 0, 5, 4, 3, 5, 1, 1, 3, 6]}, "mean_frequency_cm-1": 315, "mean_frequency_by_element_cm-1": {"Pb": 81, "As": 231, "O": 415}, "debye_temperature_of_the_mean_frequency_K": 604, "widest_gap_cm-1": 53, "branch_groups": [{"branches": 38, "range_cm-1": [0, 205], "kinetic_energy_percent": {"As": 41, "Pb": 31, "O": 28}}, {"branches": 6, "range_cm-1": [219, 265], "kinetic_energy_percent": {"O": 81, "As": 18}}, {"branches": 8, "range_cm-1": [274, 332], "kinetic_energy_percent": {"O": 71, "As": 29}}, {"branches": 8, "range_cm-1": [359, 438], "kinetic_energy_percent": {"O": 81, "As": 18}}, {"branches": 4, "range_cm-1": [491, 519], "kinetic_energy_percent": {"O": 80, "As": 20}}, {"branches": 6, "range_cm-1": [531, 575], "kinetic_energy_percent": {"O": 83, "As": 17}}, {"branches": 14, "range_cm-1": [601, 797], "kinetic_energy_percent": {"O": 87, "As": 13}}], "zero_point_energy_meV_per_atom": 58.6, "vibrational_free_energy_meV_per_atom": {"50 K": 58, "100 K": 54, "200 K": 39, "298 K": 16, "600 K": -93, "1000 K": -294}, "vibrational_entropy_J_per_K_mol_atoms": {"50 K": 4.1, "100 K": 9.8, "200 K": 19.2, "298 K": 26.5, "600 K": 41.7, "1000 K": 53.9}, "isochoric_heat_capacity_J_per_K_mol_atoms": {"50 K": 5.9, "100 K": 10.7, "200 K": 16.6, "298 K": 19.8, "600 K": 23.3, "1000 K": 24.3}, "isochoric_specific_heat_at_298_K_J_per_g_K": 0.329, "mean_on_site_force_constant_N_per_m": {"Pb": 122, "As": 392, "O": 209}, "rms_displacement_along_one_axis_at_298_K_Å": null, "rms_displacement_along_one_axis_at_0_K_Å": null, "rms_displacement_by_axis_at_298_K_Å": null}, "structure": {"cell": {"a": 7.128, "b": 11.976, "c": 6.241, "beta": 113.54}, "sites": [["Pb", "4e", 0.0145, 0.1545, 0.0875], ["As", "4e", 0.293, 0.0843, 0.7062], ["As", "4e", 0.3765, 0.6419, 0.998], ["O", "4e", 0.1834, 0.7274, 0.8104], ["O", "4e", 0.1887, 0.1962, 0.5181], ["O", "4e", 0.2106, 0.5241, 0.9833], ["O", "4e", 0.4445, 0.5907, 0.762]], "relaxed_in": "r²SCAN", "starting_structure": "a measured one from the Crystallography Open Database"}, "ground_state": {"method": "r²SCAN", "program": "dft", "energy_above_hull_meV_per_atom": 0, "magnetic_order": "none"}, "notes_on_the_results": {"notes": ["No mode is imaginary at the wavevectors that were calculated. Between them the interpolation dips to 3i cm⁻¹ in a few modes, which is probably its own error. Calculated directly at q = (1/6, 0, −1/6), where it gave 3i, the lowest mode is 15 cm⁻¹.", "The optical frequencies at Γ are without the shift of the longitudinal modes, which takes none above the highest.", "The zone's boundary is listed only where a wave doubles the cell. The softest mode there has 59% of its kinetic energy on Pb, 28% on As and 13% on O.", "The displacements are unsettled and may be far off, and the sums at 50 to 200 K are less sure than the rest, since they rest on the longest waves, which the interpolation makes too soft.", "The dispersion's lines are in the reciprocal axes of the conventional cell, and run from Γ up to the wave that doubles the primitive cell. A point with * is interpolated, which is least sure for the lowest branches, and can make a real mode imaginary. At ζ = 0 the longitudinal modes have their shift for that direction. Here the interpolation may well make the lowest modes too soft.", "The remaining notes are on the crystal's structure and ground state.", "The ground state's band edges weren't searched for again with spin–orbit coupling, so its gap with that may be too wide."]}, "run_times": {"this_property": ["r²SCAN single point, 214 runs: from 14 s (28 atoms, 48 k-points) to 2.9 min (168 atoms, 8 k-points) on 16 vCPUs (AMD EPYC), summing to 2.6 h.", "r²SCAN DFPT permittivity and Born charges with their ground state (28 atoms, 18 k-points, further k-points of its own for the field's response): 39 s on 16 vCPUs (AMD EPYC).", "phonopy, phonon spectrum and thermal properties from given force constants (28 atoms): 20 s on 4 vCPUs (Intel Xeon).", "phonopy, phonon density of states from given force constants (28 atoms): 3 s on 4 vCPUs (Intel Xeon).", "phonopy, phonon dispersion from given force constants (28 atoms): 2 s on 4 vCPUs (Intel Xeon).", "Together these used 43 vCPU-hours."]}}